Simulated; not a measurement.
{"formula": "LaYTi2O6", "space_group": "Pmc2_1", "property": "dielectric response", "method": {"name": "r²SCAN+U (U = 1.4 eV on Ti) finite displacements for the vibrations and the Born charges, by forces and Berry phases, and HSE06 perturbation theory for the electronic permittivity, at 0 K, in its magnetic order", "program": "dft", "known_error": "In our tests of this method on magnetic insulators in which HSE06 gave a value, most of them with a U, the electronic permittivity was typically 5% from the measured one (12 crystals, whose mean errors reached 10%), and the static one typically 7% (15, many measured at room temperature, whose mean errors reached 21%)."}, "notes": ["Perturbation theory here doesn't take r²SCAN with spin, so the electronic permittivity is HSE06's, on the same structure.", "The indices and the reflectance, at normal incidence, hold well below the gap and above the vibrations, and the polarisability is by Clausius and Mossotti's relation. A single permittivity is a mean over directions, and the single index and the reflectance follow from the mean electronic permittivity. The principal indices are listed lowest first, and the birefringence is their spread.", "Tensors have x along a and y in the plane of a and b, and a Born tensor is that of the atom at its site's listed position, with a row for each direction of the field. An element's sites are numbered in the structure's order.", "The listed frequencies are harmonic, at Γ and transverse, with each degenerate set given once. Stability away from Γ wasn't calculated.", "The static permittivity is for a cell that keeps its shape, so it leaves out any part from a piezoelectric strain.", "The remaining notes are on the crystal's structure and ground state.", "r²SCAN+U can choose the wrong magnetic order, or give one to a crystal that really has none.", "A U can give moments to a compound with one d electron that really has none, as it does the metal SrVO₃, and VO₂, whose ions really pair."], "caution": "Some of these results are doubtful; see the notes after them.", "values": {"static_permittivity": 21.5, "electronic_permittivity": 4.98, "ionic_permittivity": 16.5, "refractive_index": 2.23, "principal_refractive_indices": [2.197, 2.243, 2.253], "birefringence": 0.056, "reflectance_below_the_gap": 0.145, "electronic_polarisability_Å3_per_formula_unit": 16.5, "static_permittivity_tensor": [[23.5, 0, 0], [0, 21.3, 0], [0, 0, 19.6]], "electronic_permittivity_tensor": [[4.83, 0, 0], [0, 5.03, 0], [0, 0, 5.08]], "born_charges_e": [{"site": "La", "mean": 4.32, "tensor": [[4.2, 0, 0], [0, 4.37, -0.48], [0, -0.32, 4.41]]}, {"site": "Y", "mean": 3.96, "tensor": [[3.91, 0, 0], [0, 4.07, -0.24], [0, -0.1, 3.9]]}, {"site": "Ti", "mean": 3.69, "tensor": [[3.7, -0.13, -0.17], [0.05, 3.85, -0.4], [-0.12, -0.62, 3.51]]}, {"site": "O1", "mean": -2.69, "tensor": [[-3.27, 0, 0], [0, -2.72, 0.46], [0, 0.61, -2.08]]}, {"site": "O2", "mean": -2.65, "tensor": [[-3.59, 0, 0], [0, -2.4, 0.55], [0, 0.55, -1.97]]}, {"site": "O3", "mean": -2.66, "tensor": [[-2.26, 0.22, -0.15], [0.16, -2.85, -0.64], [-0.2, -0.59, -2.86]]}, {"site": "O4", "mean": -2.5, "tensor": [[-2.06, 0.04, -0.13], [0.09, -2.66, -0.55], [-0.12, -0.6, -2.78]]}], "infrared_active_frequencies_cm-1": [116, 121, 127, 129, 141, 145, 160, 179, 180, 192, 205, 229, 236, 253, 259, 273, 287, 290, 303, 303, 317, 327, 330, 340, 344, 350, 351, 371, 390, 401, 413, 432, 439, 459, 473, 479, 493, 502, 504, 506, 522, 539, 612, 637], "permittivity_that_each_adds": [0.41, 0.02, 0.02, 0.07, 0.08, 0.0, 3.1, 1.7, 0.56, 0.27, 1.49, 0.0, 0.06, 0.02, 0.1, 0.0, 0.07, 0.4, 0.23, 0.22, 0.38, 0.58, 0.41, 0.23, 0.4, 1.53, 1.52, 0.0, 0.6, 0.68, 0.07, 0.02, 0.15, 0.08, 0.0, 0.06, 0.0, 0.02, 0.32, 0.3, 0.3, 0.0, 0.01, 0.03], "other_optical_frequencies_cm-1": [102, 139, 172, 231, 265, 288, 303, 349, 359, 420, 483, 507, 650], "highest_polar_longitudinal_frequency_cm-1": 688}, "structure": {"cell": {"a": 7.805, "b": 5.46, "c": 5.706}, "sites": [["La", "2a", 0, 0.2354, 0], ["Y", "2b", 0.5, 0.2672, 0.1335], ["Ti", "4c", 0.2578, 0.2468, 0.5612], ["O", "2a", 0, 0.3364, 0.5762], ["O", "2b", 0.5, 0.1271, 0.5197], ["O", "4c", 0.2109, 0.055, 0.2524], ["O", "4c", 0.3115, 0.4508, 0.8683]], "relaxed_in": "r²SCAN+U (U = 1.4 eV on Ti)", "starting_structure": "a calculated one from the Materials Project"}, "ground_state": {"method": "r²SCAN+U", "program": "dft", "energy_above_hull_meV_per_atom": 12, "magnetic_order": "antiferromagnetic"}, "notes_on_the_results": {"notes": ["Of the 16.5 that the ions add to the mean permittivity, 3.10 comes from the vibration at 160 cm⁻¹ (kinetic energy 48% O, 26% La and 17% Ti), 1.70 from that at 179 cm⁻¹ (38% Y, 35% O and 17% Ti) and 1.53 from that at 350 cm⁻¹ (62% O and 37% Ti). The lowest vibration that adds 0.1 or more is at 116 cm⁻¹ (60% La and 27% Y), and adds 0.41. The polar vibrations' mean frequency, weighted by what each adds and taken over inverse squares, is 218 cm⁻¹.", "The lowest optical vibration's kinetic energy is 69% La and 23% Y, and the highest one's 99% O.", "Where the gap without exact exchange is narrow or closed, as it is here, HSE06's electronic permittivity can be far off.", "For comparison, the crystal was relaxed again and calculated wholly in PBEsol, with a U of 4 eV on Ti. Its volume there is 0.6% smaller. Its gap on the k-mesh is then 2.29 eV. That gives a mean electronic permittivity of 5.32 and a static one of 21.6, with the lowest vibration at 101 cm⁻¹. That relaxation, and any run in PBEsol with phonons or Berry phases, count in this record's times, but not in its values."]}, "run_times": {"this_property": ["r²SCAN+U finite-difference Γ-point phonons with their ground state (40 atoms, 50 k-points, spin-polarised): 63 min on 16 vCPUs (Intel Xeon).", "r²SCAN+U single point with Berry-phase polarisation, 35 runs (40 atoms, 147 k-points, spin-polarised): 60 s to 11 min each on 16 vCPUs, summing to 2.6 h.", "HSE06 single point (40 atoms, 18 k-points, spin-polarised): 12 min on 16 vCPUs (AMD EPYC).", "HSE06 DFPT permittivity and Born charges with their ground state (40 atoms, 18 k-points, further k-points of its own for the field's response, spin-polarised): 11 min on 32 vCPUs (Intel Xeon).", "PBEsol+U single point, 2 runs (40 atoms, 18 k-points, spin-polarised): 32 to 38 s each on 4 vCPUs (Intel Xeon).", "PBEsol+U single point (40 atoms, 100 k-points, spin-polarised): 34 s on 16 vCPUs (Intel Xeon).", "PBEsol+U search for the lowest filling of the orbitals (40 atoms, 9 k-points, spin-polarised, light settings): 4.2 min on 4 vCPUs (Intel Xeon).", "PBEsol+U relaxation (40 atoms, 18 k-points, spin-polarised, 7 steps): 34 s on 16 vCPUs (Intel Xeon).", "PBEsol+U single point with band energies, 2 runs (40 atoms, 100 k-points, spin-polarised): 53 s (bands at 11 k-points) and 71 s (bands at 47 k-points) on 16 vCPUs (Intel Xeon).", "PBEsol+U DFPT Γ-point phonons, permittivity and Born charges with their ground state (40 atoms, 32 k-points, 128-point k-mesh for the field's response in a reduced basis, spin-polarised): 5.2 h on 16 vCPUs (Intel Xeon).", "Together these used 151 vCPU-hours."]}}